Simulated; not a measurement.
{"formula": "MnCuAu2", "space_group": "Pmmn", "property": "Bader charges", "method": {"name": "r²SCAN, with Bader's analysis of the density", "program": "our DFT code", "known_error": "In our tests on over 100 crystals, our DFT code's and VASP's mean charges of an element differed by 0.01 e in the median, and by about 0.3 e at most, in perchlorates, where our DFT code's match a calculation with all the electrons."}, "notes": ["A Bader charge is not an oxidation state: in a salt it's usually smaller, and in an alloy it also counts how the atoms share the space.", "Our own script averages the atoms' charges, and gives any maximum of the density on a bond between two like atoms of a non-metal or metalloid to those atoms.", "Electrons between the atoms, as in an electride, count as an atom's unless the density has a maximum there.", "The values leave out spin–orbit coupling.", "The remaining notes are on the crystal's structure and ground state.", "r²SCAN can give a metal moments that are too large, or that the real one lacks, and can choose the wrong order."], "values": {"mean_charges_e": {"Mn": 1.02, "Cu": 0.22, "Au": -0.62}, "mean_basin_volumes_Å3": {"Mn": 10.8, "Cu": 11.9, "Au": 19.5}}, "structure": {"origin_choice": 2, "cell": {"a": 4.586, "b": 5.673, "c": 4.748}, "sites": [["Mn", "2a", 0.25, 0.25, 0.1755], ["Cu", "2b", 0.25, 0.75, 0.1807], ["Au", "4e", 0.25, 0.5006, 0.6887]], "relaxed_in": "r²SCAN", "starting_structure": "a calculated one from the Alexandria database"}, "ground_state": {"method": "r²SCAN", "program": "our DFT code", "energy_above_hull_meV_per_atom": 28, "magnetic_order": "ferromagnetic"}, "run_times": {"this_property": ["Our DFT code, r²SCAN single point with Bader charges (8 atoms, 864 k-points, spin-polarised): 53 s on 16 vCPUs (AMD EPYC)."]}}